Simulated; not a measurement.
{"formula": "CsMgSbTe3", "space_group": "Cmc2_1", "property": "Mössbauer parameters", "of": {"nucleus": "121Sb"}, "method": {"name": "r²SCAN+rVV10", "program": "dft", "known_error": "In our tests its isomer shifts missed 16 measured ones by 0.5 mm/s on average, and its quadrupole couplings missed 83 measured ones of various elements, three of them Sb's, by 10% in the median."}, "notes": ["The parameters are for atoms at rest. Velocities are for the γ ray of 37.13 keV. The coupling is eQVzz, for the ground level's tabulated quadrupole moment Q of −543 mb (Stone, IAEA, INDC(NDS)-0833, 2021).", "The isomer shift is against InSb, from the density at the nucleus by a straight line that is fitted to the measured shifts of 16 sites. In our tests that line put InSb itself at +0.47 mm/s, and not at zero. How well it ranks similar crystals hasn't been tested.", "Spin–orbit coupling is left out, which can move the gradients at and beside Sb and Te. In our tests it moved some heavy elements' by next to nothing, and Bi's in Bi₂Se₃ by over half.", "The remaining notes are on the crystal's structure and ground state.", "Without spin–orbit coupling, a narrow gap in r²SCAN+rVV10 of a compound of Sb, Te, Hg or Tl can be too wide as well as too narrow."], "structure": {"cell": {"a": 4.511, "b": 16.737, "c": 11.807}, "sites": [["Cs", "4a", 0, 0.2438, 0], ["Mg", "4a", 0, 0.0414, 0.4933], ["Sb", "4a", 0, 0.4936, 0.7386], ["Te", "4a", 0, 0.1201, 0.6997], ["Te", "4a", 0, 0.1285, 0.2943], ["Te", "4a", 0, 0.441, 0.5039]], "relaxed_in": "r²SCAN+rVV10", "starting_structure": "a calculated one, made by putting other elements into a structure from the Materials Project or the Crystallography Open Database and relaxing it with the learned potential PET-OMat"}, "values": {"sites": {"Sb": {"isomer_shift_mm_per_s": -6.75, "quadrupole_coupling_mm_per_s": 0.72, "Vzz_1e21_V_per_m2": -1.63, "asymmetry": 0.66, "Vzz_axis": "at 53° to its shortest bond (to Te)"}}}, "ground_state": {"method": "r²SCAN+rVV10", "program": "dft", "energy_above_hull_meV_per_atom": 18, "magnetic_order": "none"}, "notes_on_the_results": {"notes": ["By Löwdin's projections, Sb's valence shell holds 1.94 s and 2.69 p electrons, of which the p orbital along the axis of Vzz holds 0.89 electrons, and the two across it 0.90 each on average. These counts move charge from anions to cations, so they compare only between sites with like neighbours, and to about 0.03 electron. In our tests an imbalance of under 0.2 electron followed the gradient poorly. In a few test crystals an s electron was worth about −19 mm/s of shift, and a p electron +1."]}, "run_times": {"this_property": ["r²SCAN+rVV10 single point with electric field gradients (12 atoms, 120 k-points): 11 s on 16 vCPUs (AMD EPYC).", "r²SCAN+rVV10 single point (12 atoms, 120 k-points): 22 s on 16 vCPUs (AMD EPYC).", "Together these used 8.8 vCPU-minutes."]}}